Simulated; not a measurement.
{"formula": "Ga4SbAs3", "space_group": "P-43m", "property": "point defect", "of": {"defect": "Sb on Ga's site"}, "method": {"name": "HSE06 supercell at one k-point, with the atoms relaxed from where r²SCAN+rVV10 left them after a search in PBEsol, and corrected for its size, with r²SCAN+rVV10's changes of energy in a larger supercell of 96 atoms", "program": "VASP 6.6.1, with our DFT code for the band gap and the permittivities, our DFT code for the step to the valence-band top and the gap's change on relaxing, and pydefect 0.10.1 for the correction", "known_error": "This sort of defect wasn't checked systematically, but donors' levels deeper than 0.1 eV were 0.3 eV from measured ones on average, and anion vacancies' 0.5 eV; those tests had no larger supercell and no relaxation in the hybrid. Any check of this hybrid's levels against measurement, here or in the notes, used r²SCAN's step from the supercell's highest filled level to the valence-band top. None was repeated with the hybrid's own step, which is used here. That step is calculated in our DFT code, and is taken to be the same in VASP."}, "notes": ["Charges from +2 to 0 were calculated, in a supercell of 48 atoms whose images lie 10.0 Å apart. There, at one mean-value k-point, away from Γ, VASP relaxed nine defect structures with PBEsol, and then, with r²SCAN+rVV10, the best at each charge that the defect held. A relaxation stops, often at its first step in the second functional, once it is predicted to gain under 4 meV more in the first or 8 meV in the second, and that gain is counted. One that runs out of steps may have up to 50 meV left. The size correction (after Kumagai and Oba) uses a static permittivity of 13.4, from our DFT code's perturbation theory with r²SCAN. That functional gives this crystal a direct gap of only 0.49 eV, so the permittivity is a rough one, from a coarse k-mesh that avoids the points of high symmetry.", "Only the nearest neighbours are listed, so longer bonds may be left out.", "The remaining notes are on the crystal's structure and ground state.", "With spin–orbit coupling a gap in r²SCAN+rVV10 is usually too narrow, so it needn't be nearer the real one than the gap without."], "caution": "Some of these results are doubtful; see the notes after them.", "structure": {"cell": {"a": 5.764}, "sites": [["Ga", "4e", 0.2584, 0.2584, 0.2584], ["Sb", "1a", 0, 0, 0], ["As", "3c", 0, 0.5, 0.5]], "relaxed_in": "r²SCAN+rVV10", "starting_structure": "an ordered model of a disordered alloy, made by putting other elements into a structure from the Materials Project or the Crystallography Open Database and relaxing it with the learned potential PET-OMat"}, "values": {"host_band_gap_eV": 0.86, "stable_charges": [2, 1, 0], "further_charges_may_be_stable": true, "transition_levels": [{"charges": "+2/+1", "above_valence_band_eV": 0.5, "below_conduction_band_eV": 0.36}, {"charges": "+1/0", "above_valence_band_eV": 0.72, "below_conduction_band_eV": 0.14}], "capture_of_a_carrier": {"charge_before": 1, "captures": "hole", "zero_phonon_line_eV": 0.5, "relaxation_energy_eV": 0.26, "mean_phonon_energy_meV": 20, "huang_rhys_factor": 13.1, "classical_barrier_to_nonradiative_capture_eV": 0.05, "emission_peak_if_radiative_eV": null, "emission_width_at_300_K_eV": null}}, "ground_state": {"method": "r²SCAN+rVV10", "program": "our DFT code", "energy_above_hull_meV_per_atom": 29, "magnetic_order": "none"}, "notes_on_the_results": {"notes": ["VASP then relaxed the perfect cell and three of the defect's structures in HSE06, on the same lattice but without dispersion forces. The perfect cell's atoms moved by up to 0.01 Å, which gained 0.00 eV, and the defect's structures were given the same moves beforehand. The valence-band top is the perfect cell's highest level, moved by HSE06's own step from its k-point to the true top. The gap of 0.86 eV is HSE06's by our DFT code on r²SCAN's structure, plus the 0.03 eV by which relaxing widened it in the crystal's own cell. These values leave out spin–orbit coupling, which narrows the ground state's gap by 0.14 eV. The step from the perfect cell's highest filled level to the valence-band top is 0.74 eV, by two HSE06 runs in our DFT code: the relaxed perfect supercell at its one k-point, and the crystal's own cell on a k-mesh, with its atoms given that part of the supercell's moves which keeps the crystal's symmetry. Having only one k-point shifts that level, usually downwards through the exact exchange, and counting the step from it cancels that error.", "With r²SCAN+rVV10, VASP also relaxed the states that are stable or nearly so in a larger supercell, of 96 atoms whose images lie 14.1 Å apart, and corrected them likewise. That changed their energies by −0.04 eV at +2, −0.08 eV at +1 and −0.15 eV at 0. HSE06 wasn't run in that cell, and its energies at those charges are given the same changes.", "As the Fermi level rises through the gap, the defect's charge goes from +2 to +1, then 0. (+2/+1) lies 0.50 eV above the valence-band top and 0.36 eV below the conduction-band bottom. (+1/0) lies 0.72 eV above the valence-band top and 0.14 eV below the conduction-band bottom. No negative state was found to be stable in the gap.", "Counting from the valence-band top, the study from r²SCAN+rVV10's energies, in HSE06's gap of 0.83 eV on r²SCAN's structure, has (+2/+1) at 0.32 eV; (+1/0) at 0.59 eV.", "At a charge of +2, it has 3 As at 2.60 Å and 1 Sb at 2.72 Å, where Ga had 3 As at 2.47 Å and 1 Sb at 2.58 Å. At a charge of +1, with one unpaired electron and 75% of the atoms' spin on three As and one Sb, it has 3 As at 2.67 to 2.71 Å and 1 Sb at 2.75 Å, where Ga had 3 As at 2.47 Å and 1 Sb at 2.58 Å. At a charge of 0, it has 3 As at 2.69 to 2.77 Å and 1 Sb at 2.79 Å, where Ga had 3 As at 2.47 Å and 1 Sb at 2.58 Å, and lies 0.4 Å off the site.", "The defect's own relaxation in HSE06 gained 0.01 eV at +2, 0.01 eV at +1 and 0.01 eV at 0.", "At a charge of +1 the defect can capture a hole from the valence-band top, which frees 0.50 eV. The atoms then move, by 3.5 amu^½ Å in mass-weighted distance, and give 0.26 eV to phonons, so the emission peaks at 0.24 eV. Of that relaxation, 0.02 eV is the correction for the cell's size, mostly for the ions' polarisation beyond it. The motion and its forces are only those within the cell. By the forces that set off that motion, the phonons' mean energy is 20 meV, and so the Huang–Rhys factor is 13. That makes the band 0.17 eV wide at half its height in the cold, and 0.28 eV at 300 K. The two states' parabolas cross 0.05 eV up, which is the classical barrier to capture without light. Any error in HSE06's gap passes into these energies. Stiff modes rule the phonons' mean energy, so the Huang–Rhys factor is a lower bound. By these energies so much of what the capture frees goes to phonons that it would hardly give light, so its peak and width are only for information. In our one test, HSE06 put the emission of C in GaN 0.6 eV too low.", "No run was made at a negative charge, since the search stops where PBEsol shows no level of the defect's own for more electrons, so such a state isn't ruled out.", "The charge +1 is stable by only 0.11 eV, which is within this method's error, so it may not be stable at all.", "The remaining notes are on the crystal's structure and ground state.", "In r²SCAN+rVV10, a gap as narrow as this crystal's is often half the real one, or less."]}, "run_times": {"this_property": ["Our DFT code, r²SCAN single point, 2 runs (8 atoms): 6 s (54 k-points) and 8 s (256 k-points) on 4 vCPUs (AMD EPYC).", "Our DFT code, r²SCAN single point with band energies, 3 runs (8 atoms): from 4 s (5×5×5 k-mesh, bands at 4 k-points) to 14 s (128 k-points, bands at 48 k-points) on 4 vCPUs (AMD EPYC), summing to 25 s.", "Our DFT code, HSE06 single point with band energies (8 atoms, 5×5×5 k-mesh, bands at 1 k-point): 26 s on 16 vCPUs (AMD EPYC).", "Our DFT code, r²SCAN DFPT permittivity and Born charges with their ground state (8 atoms, 54 k-points): 3.7 min on 4 vCPUs (Intel Xeon Platinum 8259CL).", "Our DFT code, r²SCAN DFPT Γ-point phonons with their ground state (8 atoms, 54 k-points): 6.3 min on 4 vCPUs (AMD EPYC 9R45).", "pydefect, finite-size charge corrections, 12 runs: 2 to 3 s each on 4 vCPUs (AMD EPYC), summing to 28 s.", "Our DFT code, HSE06 single point of the perfect supercell for the step to the valence-band top (48 atoms, 1 k-point): 29 s on 16 vCPUs (Intel Xeon).", "Our DFT code, HSE06 single point with band edges, on the relaxed atoms, for the step to the valence-band top (8 atoms, 125 k-points): 22 s on 16 vCPUs (Intel Xeon).", "Our DFT code, HSE06 single point with band edges for the step to the valence-band top (8 atoms, 125 k-points): 10 s on 16 vCPUs (Intel Xeon).", "Its runs, timed or not, include those on the perfect crystal, and the semilocal search for the defect's structures."]}}